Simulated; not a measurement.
{"material": "amorphous Al₀.₉Ga₀.₁O₁.₅ on GaN", "family": "amorphous insulators on GaN and silicon carbide", "design": {"channel": "GaN", "host": "Al", "guest": "Ga", "share": 0.1, "nitrogen": 0}, "what": "band alignment of amorphous Al₀.₉Ga₀.₁O₁.₅ on GaN(0001)", "method": "The line-up is the mean of 10 stacks in r²SCAN, and the insulator's edges are the median of 6 vibrating cells in dielectric-dependent PBE0. All were quenched with the learned potential PET-MAD. The channel's edges are HSE06's, with spin–orbit coupling. The code is our DFT code, but for the channel's lattice and spin–orbit shift and the permittivity, which are VASP's. The interfaces are abrupt, with no interlayer. A stack has a gap if r²SCAN gives it over 0.3 eV at its one k-point. The others are averaged in, and the barriers are unsound if they are the majority. VASP is version 6.6.1, in our patched build r9 for the channel, and our patched build r10 for the permittivity. Stacks and cells of the glass are tested by their structures, with limits of our own, and those that fail are left out of the means. A stack fails if no chain of bonds leads through its insulator, if it holds a molecule of N₂, or if it partly crystallised. A cell of the glass fails for either of the last two reasons, and also counts as partly crystallised if neighbouring cations' bond-order vectors q₆ overlap by over 0.5 on average. One with a bond between two anions is also run in r²SCAN on 2×2×2 k-points, and fails unless it has a gap of at least 0.5 eV there. Any that fail several tests are counted under only one. The method's own check against measurements was made without these tests. PET-MAD gives forces in two ways, as the gradient of its energy and by a quicker direct prediction, which needn't agree with it. The glass alone was quenched with the gradient. The stacks, and the glasses in the method's own check against measurements, were quenched with the direct forces. On average, the middles of the stacks' films are 95% as dense as the glass. The optical permittivity is from r²SCAN in VASP.", "check_against_measurements": {"summary": "Barriers for holes were compared with 18 photoemission values from three groups, mostly of simple oxides on GaN. A change of insulator within one group's values was 0.63 eV off, against 1.03 eV for predicting no change, but among the metal oxides alone it was hardly better than predicting no change. Barriers for electrons failed the same check (1.6 eV off, no better than no change), and oxynitrides, the interface's own dipole and the other properties are unchecked.", "properties": {"barrier for holes": {"bar": "missed, with an error in a change of 0.63 eV, where 0.5 was allowed and predicting no change gives 1.03", "least_change_taken_as_resolved": "0.65 eV"}}, "failed": {"barrier for electrons": "an error in a change of 1.63 eV, against a bar of 0.50 and 1.60 for predicting no change"}}, "known_limit": "Against 12 measured cases on GaN and SiC, ten of this method's conduction edges were within about 0.8 eV, as often high as low. MgO's was about 3 eV too low, and that of an oxide of Al and Ti 1.5 eV too high. So a change in the barrier for electrons between insulators was no better than predicting none.", "caveats": ["By our own rule, a cell is partly crystallised if its cations' strongest Bragg peak is over half a perfect crystal's. Glassy ones have 0.15 to 0.4 of it, and some lie between.", "The hybrid's gaps of these glasses can miss those of real films by about 2 eV either way. Silica's is 9.9 eV against a measured 8.9 (Afanas'ev and Stesmans, 2000), and MgO's barriers on GaN are 2.3 eV for holes and 0.1 for electrons, against a measured 1.2 and 2.8 (Supardan and colleagues, 2019)."], "against_photoemission": "This very pair wasn't compared. In the check's Al₂O₃ on GaN, the insulator's conduction edge over the channel's valence edge is 0.13 eV above the median of 3 series of measurements (whose values span 0.8 eV), and the barrier for holes is within 0.1 eV of the median of 2 series of measurements (whose values span 0.8 eV). This design may miss by another amount.", "percent_of_stacks_with_a_gap": 100.0, "channel_gap_ev": 3.154, "values": {"electron_barrier_ev": 2.309, "hole_barrier_ev": 1.269, "insulator_gap_ev": 6.732, "density_g_cm3": 3.172, "optical_permittivity": 2.747}, "standard_errors_of_sampling": {"electron_barrier_ev": 0.102, "hole_barrier_ev": 0.143, "insulator_gap_ev": 0.1, "density_g_cm3": 0.042, "optical_permittivity": 0.021}, "tests_of_the_structures": {"stacks": {"calculated": 10, "passed": 10}, "cells_of_the_glass": {"calculated": 6, "passed": 6}}, "definitions": "The barrier for holes is the channel's valence edge less the insulator's, and that for electrons is the insulator's conduction edge less the channel's. By our own rule, the glass's valence edge passes over one filled level for every 20 anions, which in oxides usually puts it 0.2 to 0.7 eV under the highest, and with nitrogen can put it further. Its conduction edge passes over up to as many empty levels that are spread over fewer than ten atoms.", "run_times": ["r²SCAN and HSE06 on the channel's crystal in our DFT code (4 atoms): 11 s on 16 vCPUs (Intel Xeon).", "melt and quench of the insulator on the channel with PET-MAD, 10 runs (307 atoms): 750 to 2,864 s each on 16 vCPUs (AMD EPYC, Intel Xeon).", "r²SCAN relaxation of the stack in our DFT code, 10 runs (397 atoms): 287 to 621 s each on 16 vCPUs (AMD EPYC, Intel Xeon).", "melt, quench and vibrations of the glass with PET-MAD, on its energy's gradient, 6 runs (125 atoms): 6,760 to 6,919 s each on 4 vCPUs (AMD EPYC).", "r²SCAN relaxation of the glass in our DFT code, 6 runs (125 atoms): 109 to 301 s each on 16 vCPUs (AMD EPYC).", "levels of the glass in our DFT code, once with HSE06 and twice with dielectric-dependent PBE0, 6 runs (125 atoms): 171 to 451 s each on 16 vCPUs (AMD EPYC, Intel Xeon)."]}